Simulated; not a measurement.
{"formula": "Y4SnTe3", "space_group": "Cmmm", "property": "electric field gradients and quadrupole couplings", "method": {"name": "r²SCAN+rVV10", "program": "dft", "known_error": "In our tests on 74 crystals, 83 quadrupole couplings of various elements lay typically 10% from the measured ones, and within 25% four times in five, though small ones can be far off."}, "notes": ["The gradients are for atoms at rest. Vzz is the tensor's principal value of largest size. A site's number counts its element's sites in the structure's order.", "Spin–orbit coupling is left out, which can move the gradients at and beside Sn and Te. In our tests it moved some heavy elements' by next to nothing, and Bi's in Bi₂Se₃ by over half."], "caution": "Some of these results are doubtful; see the notes after them.", "values": {"sites": {"Y1": {"Vzz_1e21_V_per_m2": 3.07, "asymmetry": 0.23}, "Y2": {"Vzz_1e21_V_per_m2": -3.17, "asymmetry": 0.01}, "Sn": {"Vzz_1e21_V_per_m2": 0.75, "asymmetry": 0.99}, "Te1": {"Vzz_1e21_V_per_m2": -2.36, "asymmetry": 0.62}, "Te2": {"Vzz_1e21_V_per_m2": -2.58, "asymmetry": 0.42}}}, "structure": {"cell": {"a": 8.735, "b": 12.336, "c": 4.359}, "sites": [["Y", "4g", 0.2615, 0, 0], ["Y", "4j", 0, 0.2568, 0.5], ["Sn", "2c", 0.5, 0, 0.5], ["Te", "2d", 0, 0, 0.5], ["Te", "4e", 0.25, 0.25, 0]], "relaxed_in": "r²SCAN+rVV10", "starting_structure": "a calculated one from the Alexandria database"}, "ground_state": {"method": "r²SCAN+rVV10", "program": "dft", "energy_above_hull_meV_per_atom": 4, "magnetic_order": "none"}, "notes_on_the_results": {"notes": ["At Sn, a coarser mesh of k-points changes the gradient by 7%.", "By Löwdin's projections, Sn's p orbital along the axis of Vzz holds 1.15 electrons, and the two across it 1.14 each on average. These counts move charge from anions to cations, so they compare only between sites with like neighbours, and to about 0.03 electron. In our tests an imbalance of under 0.2 electron followed the gradient poorly.", "At Y1, Y2, Te1 and Te2, a coarser mesh of k-points may change the gradient by up to a quarter, or by 0.04 × 10²¹ V/m² where it is small.", "Where the asymmetry is near 1, Vzz's sign and axis say little."]}, "run_times": {"this_property": ["r²SCAN+rVV10 single point with electric field gradients, 2 runs (8 atoms): 16 s (864 k-points) and 24 s (1,920 k-points) on 16 vCPUs (AMD EPYC).", "r²SCAN+rVV10 single point (8 atoms, 384 k-points): 10 s on 16 vCPUs (AMD EPYC).", "Together these used 13 vCPU-minutes."]}}